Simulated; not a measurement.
{"formula": "Cu7As", "space_group": "Fm-3m", "property": "Bader charges", "method": {"name": "r²SCAN, with Bader's analysis of the density", "program": "our DFT code", "known_error": "In our tests on over 100 crystals, our DFT code's and VASP's mean charges of an element differed by 0.01 e in the median, and by about 0.3 e at most, in perchlorates, where our DFT code's match a calculation with all the electrons."}, "notes": ["Sites are numbered by element in the order of the structure's list, and are given only where an element's atoms differ by 0.05 e or more.", "A Bader charge is not an oxidation state: in a salt it's usually smaller, and in an alloy it also counts how the atoms share the space.", "Our own script averages the atoms' charges, and gives any maximum of the density on a bond between two like atoms of a non-metal or metalloid to those atoms.", "Electrons between the atoms, as in an electride, count as an atom's unless the density has a maximum there."], "values": {"mean_charges_e": {"Cu": 0.05, "As": -0.34}, "charges_of_unlike_sites_e": {"Cu1": -0.04, "Cu2": 0.06}, "mean_basin_volumes_Å3": {"Cu": 11.6, "As": 15.7}}, "structure": {"cell": {"a": 7.289}, "sites": [["Cu", "4a", 0, 0, 0], ["Cu", "24d", 0, 0.25, 0.25], ["As", "4b", 0.5, 0.5, 0.5]], "relaxed_in": "r²SCAN", "starting_structure": "a calculated one from the Alexandria database"}, "ground_state": {"method": "r²SCAN", "program": "our DFT code", "energy_above_hull_meV_per_atom": 52, "magnetic_order": "none"}, "notes_on_the_results": {"notes": ["The remaining notes are on the crystal's structure and ground state.", "Another structure of this formula, one from OQMD in space group Pmmn, lies 10 meV per atom below the crystal."]}, "run_times": {"this_property": ["Our DFT code, r²SCAN single point with Bader charges (8 atoms, 1,024 k-points): 16 s on 4 vCPUs (Intel Xeon)."]}}